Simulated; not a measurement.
{"formula": "TaIrZn", "space_group": "Cmcm", "property": "relaxed structure and formation energy", "method": {"name": "r²SCAN", "program": "dft", "known_error": "On alloys and other crystals with few anions or none in our tests, it missed measured formation enthalpies by 0.05 eV per atom and volumes by 1.5% on average. Its competing phases and elements may have used any of our builds. Put on one zero, their energies agreed within 0.13 meV per atom in nine of ten, but about one magnetic run in fifty ended in another state."}, "notes": ["A learned potential took the relaxation's first steps, and DFT finished it. No distortion of lower symmetry was looked for, except any that an order of spins or orbitals brings, so the crystal may be unstable against one.", "The values with spin–orbit coupling rest on a further run, with no atom moved. All the others leave it out.", "The hull is built from a list of measured and predicted phases of these elements, in the same method. Most of those were relaxed by a learned potential and then loosely by DFT, which in a few left the potential's cell as it was.", "In our tests the cohesive energies of 22 transition metals missed by 0.4 eV per atom on average, and a compound carries its elements' errors in proportion.", "The states at the Fermi level are averaged over about 0.1 eV.", "The formation energy is relative to bcc Ta, fcc Ir and hcp Zn.", "Our list of phases has no other structure of this formula, so none was compared."], "values": {"formation_energy_eV_per_atom": -0.508, "energy_above_hull_meV_per_atom": 0, "cohesive_energy_eV_per_atom": 6.02, "band_gap_eV": 0.0, "states_at_fermi_level_per_eV_per_atom": 0.41, "unenhanced_sommerfeld_coefficient_mJ_per_K2_per_mol_of_atoms": 0.97, "density_g_per_cm3": 15.49, "volume_Å3_per_atom": 15.67, "magnetic_order": "none", "formation_energy_with_spin_orbit_eV_per_atom": -0.517, "band_gap_with_spin_orbit_eV": 0.0, "states_at_fermi_level_with_spin_orbit_per_eV_per_atom": 0.38, "dimensions_of_bonding": 3, "is_polar": false, "nearest_neighbours_Å": {"Zn–Zn": 2.53, "Ta–Ir": 2.63}, "neighbours": {"Ta": "5 Ir (2 at 2.63, 2 at 2.68 and 1 at 2.81 Å), 6 Zn (2 at 2.82 and 4 at 3.09 Å) and 4 Ta at 3.37 Å", "Ir": "5 Ta (2 at 2.63, 2 at 2.68 and 1 at 2.81 Å) and 4 Zn at 2.65 Å", "Zn": "2 Zn at 2.53 Å, 4 Ir at 2.65 Å and 6 Ta (2 at 2.82 and 4 at 3.09 Å)"}, "shortest_distances_of_other_pairs_Å": {"Ir–Ir": 3.18}, "lowest_mixture_of_other_formulas": [{"formula": "TaIr2Zn", "space_group": "I4/mmm", "share_of_atoms": 0.435, "formation_energy_eV_per_atom": -0.64, "structure_is_from": "Alexandria"}, {"formula": "Ta3Ir", "space_group": "Pm-3n", "share_of_atoms": 0.299, "formation_energy_eV_per_atom": -0.542, "structure_is_by_analogy": true}, {"formula": "Ir2Zn11", "space_group": "I-43m", "share_of_atoms": 0.265, "formation_energy_eV_per_atom": -0.225, "structure_is_from": "the Materials Project"}], "energy_above_that_mixture_meV_per_atom": -7}, "structure": {"cell": {"a": 4.249, "b": 8.738, "c": 5.064}, "sites": [["Ta", "4c", 0, 0.2885, 0.25], ["Ir", "4c", 0, 0.6101, 0.25], ["Zn", "4a", 0, 0, 0]], "relaxed_in": "r²SCAN", "before_relaxation": {"source": "a calculated one, made by putting other elements into a structure from the Materials Project or the Crystallography Open Database and relaxing it with the learned potential PET-OMat", "space_group": "Cmcm", "cell": {"a": 4.264, "b": 8.818, "c": 5.105}, "sites": [["Ta", "4c", 0, 0.2865, 0.25], ["Ir", "4c", 0, 0.611, 0.25], ["Zn", "4a", 0, 0, 0]]}}, "notes_on_the_results": {"notes": ["The relaxed crystal is itself among the listed phases, one from Alexandria.", "No lower state came from starting with parallel or opposed spins."]}, "run_times": {"relaxation_and_ground_state": ["The learned potential PET-MAD, first guess at the structure, which DFT may not use (6 atoms): 11 s on 4 vCPUs (Intel Xeon).", "r²SCAN single point, 10 runs: from 7 s (6 atoms, 320 k-points, light settings) to 22 s (12 atoms, 160 k-points, spin-polarised, light settings) on 4 vCPUs (AMD EPYC), summing to 2.3 min.", "r²SCAN single point, 2 runs (12 atoms, 192 k-points, spin-polarised, light settings): 11 to 15 s each on 16 vCPUs (AMD EPYC).", "r²SCAN relaxation (6 atoms, 480 k-points, 7 steps): 7 s on 16 vCPUs (AMD EPYC).", "r²SCAN single point with band energies (6 atoms, 480 k-points, bands at 394 k-points): 8 s on 16 vCPUs (AMD EPYC).", "r²SCAN single point with density of states (6 atoms, 300 k-points, 2,400-point k-mesh for the density of states): 15 s on 4 vCPUs (AMD EPYC).", "r²SCAN+SOC single point with density of states (6 atoms, 300 k-points, 2,400-point k-mesh for the density of states): 22 s on 16 vCPUs (AMD EPYC).", "Together these used 28 vCPU-minutes."]}}